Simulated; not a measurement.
{"formula": "LiVFeSi", "space_group": "F-43m", "property": "Bader charges", "method": {"name": "r²SCAN, with Bader's analysis of the density", "program": "our DFT code", "known_error": "In our tests on over 100 crystals, our DFT code's and VASP's mean charges of an element differed by 0.01 e in the median, and by about 0.3 e at most, in perchlorates, where our DFT code's match a calculation with all the electrons."}, "notes": ["A Bader charge is not an oxidation state: in a salt it's usually smaller, and in an alloy it also counts how the atoms share the space.", "Our own script averages the atoms' charges, and gives any maximum of the density on a bond between two like atoms of a non-metal or metalloid to those atoms.", "The remaining notes are on the crystal's structure and ground state.", "r²SCAN puts the magnetic metals Cr, Fe and Co too low in energy beside many of their compounds, so one that has been made can seem unstable, most of all where that element is among its competing phases.", "In an intermetallic compound, boride, carbide or silicide of a transition metal, the gap in r²SCAN can be too wide as well as too narrow."], "values": {"mean_charges_e": {"Li": 0.81, "V": 0.9, "Fe": -0.99, "Si": -0.71}, "mean_basin_volumes_Å3": {"Li": 2.6, "V": 10.5, "Fe": 14.3, "Si": 16.1}}, "structure": {"cell": {"a": 5.582}, "sites": [["Li", "4a", 0, 0, 0], ["V", "4c", 0.25, 0.25, 0.25], ["Fe", "4b", 0.5, 0.5, 0.5], ["Si", "4d", 0.75, 0.75, 0.75]], "relaxed_in": "r²SCAN", "starting_structure": "a calculated one from the Open Quantum Materials Database"}, "ground_state": {"method": "r²SCAN", "program": "our DFT code", "energy_above_hull_meV_per_atom": 47, "magnetic_order": "none"}, "run_times": {"this_property": ["Our DFT code, r²SCAN single point with Bader charges (4 atoms, 1,024 k-points): 16 s on 4 vCPUs (Intel Xeon)."]}}